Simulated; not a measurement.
{"formula": "La6MgGa2", "space_group": "Immm", "property": "plasma frequency and Fermi velocity", "method": {"name": "r²SCAN", "program": "The DFT code and BoltzTraP2 26.3.1", "known_error": "In our tests on 28 metals, its plasma frequencies missed the measured ones by 13% in the median and were mostly too high, most of all in the magnets Fe and FeSn, at 1.7 and 2.6 times the measured."}, "notes": ["BoltzTraP2 interpolated the bands from 1166 irreducible k-points. The sums over the Fermi surface are at 300 K, without spin–orbit coupling. The plasma frequency is Drude's, unscreened. All electrons are taken to have one mean free path λ, which isn't calculated. Correlations that make electrons heavier are left out.", "These are the figures of the magnetic order that is given, and can change much with that order."], "caution": "The crystal's structure or ground state is in some doubt; see the notes after the results.", "structure": {"cell": {"a": 10.436, "b": 10.347, "c": 11.035}, "sites": [["La", "8l", 0, 0.3005, 0.3258], ["La", "8m", 0.2011, 0, 0.2449], ["La", "8n", 0.1728, 0.2762, 0], ["Mg", "2a", 0, 0, 0], ["Mg", "2c", 0.5, 0.5, 0], ["Ga", "4e", 0.3438, 0, 0], ["Ga", "4j", 0.5, 0, 0.3821]], "relaxed_in": "r²SCAN", "starting_structure": "a calculated one from the Alexandria database"}, "values": {"plasma_frequency_eV": 1.66, "rms_fermi_velocity_1e5_m_per_s": 1.8, "resistivity_times_mean_free_path_1e-16_ohm_m2": 34.6, "lowest_plasma_frequency_eV": 1.54, "highest_plasma_frequency_eV": 1.74, "resistivity_times_mean_free_path_along_best_axis_1e-16_ohm_m2": 32.2, "resistivity_times_mean_free_path_along_worst_axis_1e-16_ohm_m2": 40.4, "spin_polarisation_of_current_percent": 4}, "ground_state": {"method": "r²SCAN", "program": "dft", "energy_above_hull_meV_per_atom": 47, "magnetic_order": "ferromagnetic", "kind_of_order_is_decided_in_this_method": false}, "notes_on_the_results": {"notes": ["The plasma frequency is 1.74 eV along c, 1.71 along a and 1.54 along b, with a root mean square of 1.66.", "The resistivity times λ is 32.2 × 10⁻¹⁶ Ω m² along a, 32.4 along c and 40.4 along b, with a harmonic mean of 34.6.", "The mean plasma frequency is 1.20 eV for the majority spin and 1.15 eV for the minority spin, which add in squares. In these sums the two spins have 0.58 and 0.51 states per eV and atom, with root-mean-square velocities of 1.77 and 1.82 × 10⁵ m/s. With one relaxation time, the current's spin polarisation is 4%, in favour of the majority spin.", "The remaining notes are on the crystal's structure and ground state.", "The magnetic order is undecided, since the lowest states are too close to rank with confidence. DFT often gives a metal weak moments that the real one lacks, so this one's may not be real."]}, "run_times": {"this_property": ["r²SCAN single point with band energies, 10 runs (18 atoms, 192 k-points, spin-polarised): from 72 s (bands at 27 k-points) to 7.2 min (bands at 320 k-points) on 16 vCPUs, summing to 34 min.", "BoltzTraP2, band interpolation and Boltzmann transport, 5 runs (18 atoms): from 4 s (27 bands, 27 irreducible k-points) to 15 s (28 bands, 1,166 irreducible k-points) on 4 vCPUs (AMD EPYC), summing to 35 s.", "Together these used 9.2 vCPU-hours."]}}